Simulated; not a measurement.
{"formula": "Pd3GeAs", "space_group": "Pmc2_1", "property": "relaxed structure and formation energy", "method": {"name": "r²SCAN", "program": "dft", "known_error": "On compounds other than oxides and halides in our tests, it missed measured formation enthalpies by 0.06 eV per atom and volumes by 1.6% on average. Its competing phases and elements may have used any of our builds. Put on one zero, their energies agreed within 0.13 meV per atom in nine of ten, but about one magnetic run in fifty ended in another state."}, "notes": ["A learned potential took the relaxation's first steps, and DFT finished it. No distortion of lower symmetry was looked for, except any that an order of spins or orbitals brings, so the crystal may be unstable against one.", "The hull is built from a list of measured and predicted phases of these elements, in the same method. Most of those were relaxed by a learned potential and then loosely by DFT, which in a few left the potential's cell as it was.", "In our tests the cohesive energies of 22 transition metals missed by 0.4 eV per atom on average, and a compound carries its elements' errors in proportion.", "The states at the Fermi level are averaged over about 0.1 eV.", "A label such as Pd1 counts that element's sites, in the structure's order.", "Our list of phases has no other structure of this formula, so none was compared."], "structure": {"cell": {"a": 3.939, "b": 7.351, "c": 6.11}, "sites": [["Pd", "2a", 0, 0.0832, 0], ["Pd", "2a", 0, 0.3071, 0.39], ["Pd", "2b", 0.5, 0.1854, 0.6816], ["Ge", "2b", 0.5, 0.1446, 0.256], ["As", "2a", 0, 0.3724, 0.7858]], "relaxed_in": "r²SCAN", "before_relaxation": {"source": "a calculated one from the Alexandria database", "space_group": "Pmc2_1", "cell": {"a": 3.983, "b": 7.414, "c": 6.142}, "sites": [["Pd", "2a", 0, 0.0796, 0], ["Pd", "2a", 0, 0.3073, 0.3903], ["Pd", "2b", 0.5, 0.1872, 0.6841], ["Ge", "2b", 0.5, 0.1455, 0.2549], ["As", "2a", 0, 0.3719, 0.7892]]}}, "values": {"formation_energy_eV_per_atom": -0.355, "energy_above_hull_meV_per_atom": 106, "cohesive_energy_eV_per_atom": 4.16, "band_gap_eV": 0.0, "states_at_fermi_level_per_eV_per_atom": 0.36, "unenhanced_sommerfeld_coefficient_mJ_per_K2_per_mol_of_atoms": 0.86, "density_g_per_cm3": 8.76, "volume_Å3_per_atom": 17.69, "magnetic_order": "none", "dimensions_of_bonding": 3, "is_polar": true, "nearest_neighbours_Å": {"Pd–As": 2.44, "Pd–Ge": 2.44}, "neighbours": {"Pd1": "1 As at 2.50 Å, 4 Ge (2 at 2.55 and 2 at 2.98 Å) and 6 Pd at 2.87 to 3.00 Å", "Pd2": "2 As at 2.44 and 2.47 Å, 2 Ge at 2.44 Å and 4 Pd (2 at 2.80, 1 at 2.90 and 1 at 2.95 Å)", "Pd3": "2 Ge at 2.47 and 2.62 Å, 2 As at 2.48 Å and 6 Pd (2 at 2.80, 2 at 2.87 and 2 at 3.00 Å)", "Ge": "8 Pd (6 at 2.44 to 2.62 and 2 at 2.98 Å)", "As": "5 Pd at 2.44 to 2.50 Å"}, "shortest_distances_of_other_pairs_Å": {"Ge–Ge": 3.72}, "lowest_mixture_of_other_formulas": [{"formula": "Pd2Ge", "space_group": "P-62m", "share_of_atoms": 0.5, "formation_energy_eV_per_atom": -0.522, "structure_is_from": "the Materials Project"}, {"formula": "Pd6GeAs2", "space_group": "P-62m", "share_of_atoms": 0.3, "formation_energy_eV_per_atom": -0.438, "structure_is_by_analogy": true}, {"formula": "PdAs2", "space_group": "Pa-3", "share_of_atoms": 0.2, "formation_energy_eV_per_atom": -0.345, "structure_is_from": "the Materials Project"}], "energy_above_that_mixture_meV_per_atom": 106}, "notes_on_the_results": {"notes": ["The formation energy is relative to fcc Pd (ferromagnetic in r²SCAN, unlike the real metal; the moments lower that metal by about 10 meV per Pd atom), diamond Ge and black As (not its usual form).", "No lower state came from starting with parallel spins."]}, "run_times": {"relaxation_and_ground_state": ["The learned potential PET-MAD, first guess at the structure, which DFT may not use (10 atoms): 11 s on 4 vCPUs (AMD EPYC).", "r²SCAN single point, 5 runs (10 atoms): from 23 s (48 k-points, spin-polarised) to 60 s (480 k-points) on 4 vCPUs (Intel Xeon), summing to 3.2 min.", "r²SCAN relaxation, 2 runs (10 atoms, 5 steps): 9 s (224 k-points) and 31 s (480 k-points) on 16 vCPUs.", "r²SCAN single point with band energies (10 atoms, 240 k-points, bands at 212 k-points): 12 s on 16 vCPUs (AMD EPYC).", "Together these used 27 vCPU-minutes."]}}